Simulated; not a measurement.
{"step": "H2* → 2 H*", "covered_by": "O*, 18 in the cell, or 14.5 a nm²", "face": "tetragonal MoSi₂(112)", "about": "Part of a network of reactions for the thermal atomic layer deposition of MoSi2 on itself. The slab was cut from the crystal at rev-vdW-DF2's lattice (a = 3.215, c = 7.867 Å), and is 8.3 Å thick, with its lowest 57% of atoms held and Si outermost. In rev-vdW-DF2 it had the lowest surface energy of 19 endings of 9 low-index faces that aren't polar, each in its smallest cell, at chemical potentials midway between those of the film's equilibria with its two neighbouring solids. In rev-vdW-DF2's tests of this slab with Cl, CO and an adatom, a finer k-mesh than the energies' moved an energy of adsorption by up to 0.02 eV (1.8%), a wider cell (where the site was the same) by 0.03 eV (2.3%), and more held layers by 0.09 eV (7.4%), where the percentages are of those energies' mean size. Its outer atoms shift off their symmetric places, in patterns that lie within 0.02 eV a cell of one another. The film is taken to be this form of the crystal, though it may grow in another, or be amorphous.", "method": "Plane-wave PAW DFT in our DFT code. rev-vdW-DF2 made the structures and vibrations, from starts that learned potentials proposed, and r²SCAN+rVV10, optB88-vdW and RPBE are single points on those structures. optB88-vdW is close kin to rev-vdW-DF2, so their agreement shows little. RPBE has no dispersion, so it binds large fragments too weakly, to the slab and to each other. A star marks what is adsorbed. Energies are electronic, with no zero-point energy unless they say so. PET-MAD ran with D3 dispersion. The slab is Mo24Si60, with its lowest 48 atoms held, in a cell of 1.24 nm² by 25 Å, with a dipole correction. Its k-mesh is 2×2 shifted for structures and 3×3 for energies, which are extrapolated from a Gaussian smearing of 0.2 eV. Each energy had a search for lower electronic states. rev-vdW-DF2's also tested for a magnet, and the other methods have spin only where it found one. In a bond or a structure the slab's atoms are marked (s) and the layer's (l), and z is from the slab's highest atom under the layer alone. Atoms count as bonded within 1.22 times the sum of their covalent radii plus 0.1 Å, and hollows of different stacking aren't told apart. Wavenumbers are with the slab held still, so by the reduced mass the stretch of a bond to one of its atoms is too low, by up to about half where that atom is much the lighter. The layer is held still too, so the stretch of a heavy atom's bond to one of its light atoms can be several times too low. The layer's copies are spectators, and whatever the equation names is added to them. Every structure has that same count, which stay whole on the slab but are arranged anew, and its energy is taken against the layer alone, as its own search arranged it, which needn't be the lowest way. What is added can squeeze the spectators into the rest of a small cell, which can cost more than on a wide face at this coverage. Only a metal atom that is added, bare or in a complex, may bond to spectators, and not if one of its ligands is their like. Any other bond to one counts as another species, and so as another step. Whether such a layer would form, or last at a process's temperature, isn't tested here. Each reactant and product is at its lowest found, in a cell of its own with the whole layer. But H2* was sought by landing the free molecule, so a lower form may lie behind a barrier. A path may pass through such a form, and the values still count from the given one.", "the_layer_alone_in_rev-vdW-DF2": {"copies_by_their_bonds": {"O to 2 Si": 11, "O to 1 Mo and 2 Si": 6, "O to 1 Mo and 1 Si": 1}, "it_rebuilds_the_face": "It moves atoms of the slab by up to about 1.6 Å."}, "search": "The learned potential PET-MAD began 18 scans and 40 guesses with the bonds half made, tried tops in 128 further arrangements of the spectators, and refined the lowest. DFT tried 1 of its lowest paths, and a lower one may exist. Moves between sites, of the spectators too, are taken to be faster than the step.", "known_errors": ["Against 15 barriers of small molecules on Ru, Rh, Ir and NiAl, derived from measurements (three are those of functionals that match molecular beams, one of them RPBE), the mean absolute error was 0.41 eV (46% of the mean size) in rev-vdW-DF2, 0.50 (55%) in r²SCAN+rVV10, 0.35 (39%) in optB88-vdW and 0.16 (18%) in RPBE. On average rev-vdW-DF2 put the 7 from the gas 0.56 eV (77%) too low, the 5 splittings on the surface 0.29 eV (31%) too low and the 3 recombinations 0.28 eV (22%) too high. In rev-vdW-DF2, 29 differences between them of over 0.2 eV (0.87 on average) were 58% off, and 86% had the right sign. So rev-vdW-DF2 missed our pass mark (0.2 eV and 25%, with differences under 50% off and 85% right in sign). RPBE met it. Trends between faces are barely tested. No measured case had a halogen, a precursor or a large ligand, or was on Mo or a silicide.", "That check is of clean faces. Among spectators only two values were checked, water's binding among O on Ru and CO's barrier to burning among O on Rh (with 0.44 of a layer, against the measured 0.5), and the mean absolute error was 0.18 eV (20% of the mean size) in rev-vdW-DF2, 0.33 (37%) in r²SCAN+rVV10, 0.18 (21%) in optB88-vdW and 0.27 (30%) in RPBE. These are too few for a pass.", "A lower arrangement may exist. A fragment that is no step's reactant has seldom had such a start.", "Of 161 random states and tops on covered faces, a search twice as long from another seed found one lower by over 0.1 eV for 29 (18%), by 1.12 eV at most, and only a higher one for 25. It found one for 1 of the 2 that had none.", "In 14 random cases with no spin in the narrower cells, VASP's r²SCAN+rVV10 gave the saddles' heights over their two ends within 0.008 eV of this program's on average (1.0% of their mean size), and 0.04 eV at worst."], "outcome": "The top is a saddle that was converged on DFT's forces, with a negative curvature along its mode. DFT relaxations from its two sides gave the structures before and after it. Those could stop at 0.05 eV/Å, so either may be a shelf and no true minimum.", "top_above_the_reactants_eV": {"covered": {"rev-vdW-DF2": 1.1, "r²SCAN+rVV10": 1.18, "optB88-vdW": 1.04, "RPBE": 1.38, "range": "0.34 eV, 29% of their mean size (0.14 eV without RPBE)"}, "clean": {"rev-vdW-DF2": 0.7, "r²SCAN+rVV10": 0.66, "optB88-vdW": 0.76, "RPBE": 0.78}}, "top_above_the_free_molecule_eV": {"covered": {"rev-vdW-DF2": 1.0, "r²SCAN+rVV10": 1.09, "optB88-vdW": 0.92, "RPBE": 1.41, "range": "0.49 eV, 44% of their mean size (0.17 eV without RPBE)", "signs": "agree"}, "clean": {"rev-vdW-DF2": 0.64, "r²SCAN+rVV10": 0.61, "optB88-vdW": 0.69, "RPBE": 0.8}}, "top_above_the_products_eV": {"covered": {"rev-vdW-DF2": 2.18, "r²SCAN+rVV10": 2.23, "optB88-vdW": 2.28, "RPBE": 2.34, "range": "0.16 eV, 7% of their mean size (0.10 eV without RPBE)"}, "clean": {"rev-vdW-DF2": 1.68, "r²SCAN+rVV10": 1.86, "optB88-vdW": 1.76, "RPBE": 1.75}}, "reaction_energy_eV": {"covered": {"rev-vdW-DF2": -1.08, "r²SCAN+rVV10": -1.04, "optB88-vdW": -1.24, "RPBE": -0.96, "range": "0.28 eV, 26% of their mean size (0.20 eV without RPBE)", "signs": "agree"}, "clean": {"rev-vdW-DF2": -0.98, "r²SCAN+rVV10": -1.19, "optB88-vdW": -1.0, "RPBE": -0.97}}, "rise_of_the_top_from_the_clean_face_eV": {"rev-vdW-DF2": 0.37, "r²SCAN+rVV10": 0.48, "optB88-vdW": 0.24, "RPBE": 0.61, "range": "0.37 eV, 87% of their mean size (0.24 eV without RPBE)", "signs": "agree"}, "rates": {"about": "By transition-state theory, at kT/h over the highest in free energy of the top and the two sides, with no tunnelling, diffusion or count of equivalent paths. Where two fragments meet, a constant is per site, and is to be multiplied by both coverages. The adsorbate's atoms vibrate harmonically on a rigid slab, with imaginary modes and those under 50 cm⁻¹ raised to that, which understates the entropy of what is loosely bound. They leave out the layer's own vibrations and the entropy of its arrangements.", "°C": [200, 300, 400], "forward": {"rev-vdW-DF2_zero_point_change_to_the_top_eV": -0.03, "rev-vdW-DF2_prefactor_over_the_top_at_300_°C_per_s": "1.8e+11", "log10_rate_constant_per_s": {"rev-vdW-DF2": [0.0, 1.9, 3.2], "r²SCAN+rVV10": [-0.9, 1.1, 2.5], "optB88-vdW": [0.6, 2.4, 3.6], "RPBE": [-3.0, -0.6, 1.1], "range": [3.6, 3.0, 2.5], "range_without_RPBE": [1.5, 1.3, 1.1]}}, "backward": {"rev-vdW-DF2_zero_point_change_to_the_top_eV": -0.16, "rev-vdW-DF2_prefactor_over_the_top_at_300_°C_per_s": "1.8e+13", "log10_rate_constant_per_s": {"rev-vdW-DF2": [-8.3, -4.5, -1.7], "r²SCAN+rVV10": [-8.9, -4.9, -2.1], "optB88-vdW": [-9.4, -5.3, -2.5], "RPBE": [-10.0, -5.9, -2.9], "range": [1.7, 1.4, 1.2], "range_without_RPBE": [1.1, 0.8, 0.8]}}, "from_the_gas": {"about": "Of an ideal gas that is trapped at every collision, and then either leaves or takes this step, on 15 sites a nm². It assumes a free way to where the path begins, which may be a ready hole in the layer, so the real chance may be orders of magnitude lower.", "collisions_per_site_and_s_at_10_Pa": [57000.0, 52000.0, 48000.0], "log10_chance_per_collision_if_the_way_in_is_free": {"rev-vdW-DF2": [-12.4, -10.6, -9.2], "r²SCAN+rVV10": [-13.3, -11.3, -9.9], "optB88-vdW": [-11.6, -9.9, -8.6], "RPBE": [-16.8, -14.2, -12.3], "range": [5.2, 4.3, 3.7], "range_without_RPBE": [1.7, 1.4, 1.3]}}}, "in_rev-vdW-DF2": {"apart": {"H2*": "it lies clear of the slab", "H*": "H to 1 Mo and 1 Si"}, "along_the_path": {"before": {"eV_against_the_top_on_the_structures_mesh": -1.07, "parting_H1–H2_Å": 0.75, "bonded": "it lies clear of the slab"}, "top": {"eV_against_the_top_on_the_structures_mesh": 0.0, "parting_H1–H2_Å": 0.9, "bonded": "H to 1 Si"}, "after": {"eV_against_the_top_on_the_structures_mesh": -1.5, "parting_H1–H2_Å": 2.39, "bonded": "H to 1 Si (×2)"}}, "at_the_top": {"bonds_to_the_slab_Å": {"H1–Si(s)": [1.87]}, "own_bonds_Å": {"H1–H2": 0.9}, "bader_charge_e": -0.2, "bader_charges_e": {"H1": -0.19, "H2": -0.01}, "work_function_eV": {"the_layer_alone": 6.2, "with_it": 5.69}, "wavenumbers_cm-1": "774i 416 552 915 933 1885", "to_the_nearest_spectators_Å": ["H1–O(l) 2.65", "H2–O(l) 2.80", "H1–O(l) 2.81"], "structure_Å": "H1 0.00 0.00 1.00; H2 -0.87 -0.18 0.83; Si(s) 0.94 0.93 -0.32; O(l) 0.95 2.43 0.56; O(l) -2.00 -2.24 -0.70; O(l) 2.43 0.23 -0.40"}}, "notes": ["The two faces' tops are bound in unlike ways, so their difference includes a change of path."], "notes_on_the_results": {"doubts": ["H2*, with the layer, moves an atom of the slab by about 1.64 Å, so it doesn't simply lie on the face as that was cut.", "H*, with the layer, moves an atom of the slab by about 2.07 Å, so it doesn't simply lie on the face as that was cut.", "The top, with the layer, moves an atom of the slab by about 1.94 Å, so it doesn't simply lie on the face as that was cut."]}, "run_times": ["a search for a fragment's layers with the learned potential PET-MAD (105 atoms): 2,355 s on 16 vCPUs (AMD EPYC).", "anneals by molecular dynamics, and relaxations with a learned potential, and not DFT (102 atoms): 101 s on one shared H100.", "relaxations with a learned potential, and not DFT (102 atoms): 1 s on one shared H100.", "rev-vdW-DF2 relaxation of a slab in our DFT code, 4 runs (102 atoms): 59 to 120 s each on 16 vCPUs (AMD EPYC, Intel Xeon).", "rev-vdW-DF2 single point on a slab in our DFT code, with a search for lower electronic states, 3 runs (102 to 104 atoms): 22 to 308 s each on 16 vCPUs (AMD EPYC, Intel Xeon).", "a search for a fragment's poses with the learned potential PET-MAD (86 atoms): 152 s on 16 vCPUs (AMD EPYC).", "a search for a step's saddles with the learned potential PET-MAD, 2 runs (86 to 104 atoms): 1,410 to 2,314 s each on 16 vCPUs (AMD EPYC).", "a search for a fragment's poses among spectators with the learned potential PET-MAD (104 atoms): 603 s on 16 vCPUs (Intel Xeon).", "rev-vdW-DF2 search for a saddle and its ends in our DFT code, with the learned potential PET-MAD choosing the steps (104 atoms): 320 s on 16 vCPUs (AMD EPYC).", "r²SCAN+rVV10 single point on a slab in our DFT code, with a search for lower electronic states, 2 runs (102 to 104 atoms): 142 to 265 s each on 16 vCPUs (AMD EPYC).", "optB88-vdW single point on a slab in our DFT code, with a search for lower electronic states, 2 runs (102 to 104 atoms): 37 to 43 s each on 16 vCPUs (AMD EPYC).", "RPBE single point on a slab in our DFT code, with a search for lower electronic states, 2 runs (102 to 104 atoms): 32 to 41 s each on 16 vCPUs (AMD EPYC).", "rev-vdW-DF2 force constants of an adsorbate by finite differences in our DFT code (104 atoms): 261 s on 16 vCPUs (Intel Xeon)."]}